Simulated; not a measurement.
{"formula": "Sc12Ni6Sn", "space_group": "Im-3", "property": "a calculation that gave no result", "of": {"calculation": "magnetocrystalline anisotropy", "settings": {"functional": "r2SCAN", "self-consistent": false}}, "method": {"name": "magnetocrystalline anisotropy, for the crystal as relaxed in r²SCAN", "program": "dft"}, "caution": "The crystal's structure or ground state is in some doubt; see the notes after the results.", "structure": {"cell": {"a": 9.019}, "sites": [["Sc", "24g", 0, 0.1895, 0.2996], ["Ni", "12e", 0.1299, 0, 0.5], ["Sn", "2a", 0, 0, 0]], "relaxed_in": "r²SCAN", "starting_structure": "a calculated one from the Alexandria database"}, "ground_state": {"method": "r²SCAN", "program": "dft", "energy_above_hull_meV_per_atom": 10, "magnetic_order": "ferromagnetic", "kind_of_order_is_decided_in_this_method": false}, "notes_on_the_results": {"notes": ["No orbital moments are given, since the spins' response to spin–orbit coupling could not be solved. By its cubic symmetry the crystal has no anisotropy of second order.", "The remaining notes are on the crystal's structure and ground state.", "The magnetic order is undecided, since the lowest states are too close to rank with confidence. DFT often gives a metal weak moments that the real one lacks, so this one's may not be real."]}, "run_times": {"this_calculation": ["r²SCAN single point with force-theorem magnetic anisotropy, stopped by an error (19 atoms, 5×5×5 k-mesh, spin-polarised): 48 s on 16 vCPUs (Intel Xeon)."]}}